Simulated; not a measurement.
{"formula": "Ca5Ag2Sn", "space_group": "I4/mcm", "property": "electric field gradients and quadrupole couplings", "method": {"name": "r²SCAN", "program": "dft", "known_error": "In our tests on 74 crystals, 83 quadrupole couplings of various elements lay typically 10% from the measured ones, and within 25% four times in five, though small ones can be far off."}, "notes": ["The gradients are for atoms at rest. Vzz is the tensor's principal value of largest size. A coupling is the size of eQVzz/h, for the isotope's tabulated quadrupole moment Q (Stone, IAEA, INDC(NDS)-0833, 2021). A site's number counts its element's sites in the structure's order.", "Spin–orbit coupling is left out, which can move the gradients at and beside Sn. In our tests it moved some heavy elements' by next to nothing, and Bi's in Bi₂Se₃ by over half."], "caution": "Some of these results are doubtful; see the notes after them.", "structure": {"cell": {"a": 8.04, "c": 14.894}, "sites": [["Ca", "4c", 0, 0, 0], ["Ca", "16l", 0.173, 0.673, 0.1439], ["Ag", "8h", 0.3791, 0.8791, 0], ["Sn", "4a", 0, 0, 0.25]], "relaxed_in": "r²SCAN", "starting_structure": "a calculated one from the Alexandria database"}, "values": {"sites": {"Ca1": {"Vzz_1e21_V_per_m2": 1.15, "asymmetry": 0.0, "Vzz_axis": "along c", "isotope": "43Ca", "quadrupole_coupling_size_MHz": 1.13, "highest_NQR_line_MHz": 0.242}, "Ca2": {"Vzz_1e21_V_per_m2": 0.6, "asymmetry": 0.57, "Vzz_axis": "towards a neighbouring Ag", "isotope": "43Ca", "quadrupole_coupling_size_MHz": 0.59, "highest_NQR_line_MHz": 0.122}, "Ag": {"Vzz_1e21_V_per_m2": -4.64, "asymmetry": 0.14}, "Sn": {"Vzz_1e21_V_per_m2": 3.16, "asymmetry": 0.0}}}, "ground_state": {"method": "r²SCAN", "program": "dft", "energy_above_hull_meV_per_atom": 15, "magnetic_order": "none"}, "notes_on_the_results": {"notes": ["At Ag and Sn, a coarser mesh of k-points may change the gradient by up to a quarter, or by 0.04 × 10²¹ V/m² where it is small."]}, "run_times": {"this_property": ["r²SCAN single point with electric field gradients (16 atoms, 432 k-points): 31 s on 16 vCPUs (Intel Xeon).", "r²SCAN single point with electric field gradients (16 atoms, 200 k-points): 44 s on 4 vCPUs (Intel Xeon).", "Together these used 11 vCPU-minutes."]}}